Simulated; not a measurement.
{"formula": "Eu2SnS4", "space_group": "Pbam", "property": "band gap", "method": {"name": "HSE06, without phonons or spin–orbit coupling", "program": "dft", "known_error": "In our tests HSE06 left no gap in two magnets that are measured to have one of about 1 eV or more."}, "notes": ["The calculation keeps the crystal's symmetry, so it could miss a gap that needs orbitals or charges to order, or atoms to pair.", "The remaining notes are on the crystal's structure and ground state.", "r²SCAN can make the volume of a compound of divalent Eu 5% too small.", "r²SCAN can choose the wrong magnetic order in a metal."], "caution": "The crystal's structure or ground state is in some doubt; see the notes after the results.", "structure": {"cell": {"a": 7.214, "b": 11.553, "c": 4.076}, "sites": [["Eu", "4g", 0.09, 0.3179, 0], ["Sn", "2b", 0, 0, 0.5], ["S", "4g", 0.2327, 0.053, 0], ["S", "4h", 0.1283, 0.7951, 0.5]], "relaxed_in": "r²SCAN", "starting_structure": "a calculated one from the Alexandria database"}, "values": {"band_gap_eV": 0.0}, "ground_state": {"method": "r²SCAN", "program": "dft", "energy_above_hull_meV_per_atom": 11, "band_gap_eV": 0.0, "band_gap_with_spin_orbit_eV": 0.0, "magnetic_order": "antiferromagnetic"}, "notes_on_the_results": {"notes": ["The remaining notes are on the crystal's structure and ground state.", "Learned potentials relaxed some other structures of this formula and put them higher, and DFT didn't calculate them, so one may still be lower.", "r²SCAN puts europium's filled 4f states too high, which often closes a gap. In that functional the crystal's electrons nearly fill whole bands, so the real one may well be a semiconductor.", "Spin–orbit coupling takes the ground state's density of states at the Fermi level from 0.65 to 1.25 per eV per atom. So large a change may come from a sharp peak, and is then unreliable."]}, "run_times": {"this_property": ["HSE06 single point with band energies (14 atoms, 48 k-points, bands at 7 k-points, spin-polarised): 59 s on 16 vCPUs (AMD EPYC).", "HSE06 single point with band energies (14 atoms, 48 k-points, bands at 7 k-points, spin-polarised): 2.2 min on 32 vCPUs (Intel Xeon).", "PBEsol+U single point, 2 runs (14 atoms, 8 k-points, spin-polarised): 8 to 13 s each on 4 vCPUs (Intel Xeon).", "PBEsol+U search for the lowest filling of the orbitals (14 atoms, 8 k-points, spin-polarised, light settings): 47 s on 4 vCPUs (Intel Xeon).", "Together these used 90 vCPU-minutes."]}}